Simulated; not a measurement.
{"formula": "Hf4S", "space_group": "P2/c", "property": "Bader charges", "method": {"name": "r²SCAN, with Bader's analysis of the density", "program": "our DFT code", "known_error": "In our tests on over 100 crystals, our DFT code's and VASP's mean charges of an element differed by 0.01 e in the median, and by about 0.3 e at most, in perchlorates, where our DFT code's match a calculation with all the electrons."}, "notes": ["Sites are numbered by element in the order of the structure's list, and are given only where an element's atoms differ by 0.05 e or more.", "A Bader charge is not an oxidation state: in a salt it's usually smaller, and in an alloy it also counts how the atoms share the space.", "Our own script averages the atoms' charges, and gives any maximum of the density on a bond between two like atoms of a non-metal or metalloid to those atoms.", "Electrons between the atoms, as in an electride, count as an atom's unless the density has a maximum there.", "The values leave out spin–orbit coupling."], "values": {"mean_charges_e": {"Hf": 0.43, "S": -1.72}, "charges_of_unlike_sites_e": {"Hf1": 0.31, "Hf2": 0.55}, "mean_basin_volumes_Å3": {"Hf": 21.5, "S": 19.9}}, "structure": {"cell": {"a": 5.532, "b": 6.617, "c": 5.776, "beta": 90.07}, "sites": [["Hf", "4g", 0.2785, 0.1124, 0.4148], ["Hf", "4g", 0.2872, 0.3667, 0.9151], ["S", "2e", 0, 0.3739, 0.25]], "relaxed_in": "r²SCAN", "starting_structure": "a calculated one from the Alexandria database"}, "ground_state": {"method": "r²SCAN", "program": "our DFT code", "energy_above_hull_meV_per_atom": 77, "magnetic_order": "none"}, "run_times": {"this_property": ["Our DFT code, r²SCAN single point with Bader charges (10 atoms, 420 k-points): 30 s on 16 vCPUs (AMD EPYC)."]}}